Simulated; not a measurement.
{"formula": "KI", "space_group": "Fm-3m", "property": "the elastic constants, and the bulk, shear and Young's moduli", "method": {"name": "small strains, starting from the crystal as relaxed in PBEsol", "program": "our DFT code", "run_in": "PBEsol", "as_run": ["Our DFT code strained the relaxed crystal, in PBEsol."], "in_general": "The cell is strained slightly along each independent direction, its atoms are relaxed, and the elastic constants are read from the stresses, in the ground state's own method and magnetic order. The moduli are Hill's means for a dense polycrystal at 0 K. They say how a perfect crystal gives at first, and nothing of when it yields or breaks. Our DFT code, VASP or ABINIT gives the forces and stresses, and our own scripts fit the constants to them. Outside our DFT code they also relax the atoms, and they correct VASP's stress for its cutoff."}, "notes": ["Our DFT code strained the relaxed crystal, in PBEsol."], "caution": "Some of these results are doubtful; see the notes after them.", "structure": {"cell": {"a": 7.007}, "sites": [["K", "4a", 0, 0, 0], ["I", "4b", 0.5, 0.5, 0.5]], "relaxed_in": "PBEsol", "starting_structure": "a measured one from the Crystallography Open Database"}, "values": {"bulk_modulus_in_GPa": 12, "shear_modulus_in_GPa": 6, "Young's_modulus_in_GPa": 16}, "notes_on_the_results": {"notes": ["Elastic constants in GPa (atoms relaxed under strains of about 1%): C₁₁ = 29.7, C₁₂ = 3.5, C₄₄ = 3.5.", "A polycrystal, by Hill's mean: bulk modulus 12.2 GPa, shear modulus 6.1 GPa, Young's modulus 15.8 GPa, Poisson's ratio 0.28. The crystal is so anisotropic that the mean is only a rough guide, since Reuss's and Voigt's bounds put the shear modulus between 4.9 and 7.3 GPa."]}, "run_times": {"this_calculation": ["Our DFT code, PBEsol relaxation in a fixed cell for the elastic constants, 2 runs (2 atoms, 6×6×6 k-mesh, 1 step): 1 to 2 s each on 4 vCPUs (Intel Xeon)."]}}